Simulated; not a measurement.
{"formula": "WCl4", "space_group": "C2/m", "property": "relaxed structure and ground state", "method": {"name": "r²SCANh", "program": "dft", "in_general": "The crystal is relaxed with density functional theory in a plane-wave PAW code, using r²SCANh, a hybrid of r²SCAN with a tenth of exact exchange, with spin. DFT starts from a learned potential's guess (PET-MAD or PET-OMat) where that lies near the starting structure, and from the starting structure too where the guess goes far. A few collinear magnetic orders are tried wherever a moment survives, and the relaxation keeps the starting symmetry unless such an order lowers it. All this is at 0 K, for perfectly ordered crystals, without zero-point energy, spin–orbit coupling, a Hubbard U or long-range dispersion forces. Here r²SCAN relaxes each crystal first and searches its magnetic orders. r²SCANh then relaxes it again on a coarser k-mesh, and its energy is corrected to the usual mesh by the change that r²SCAN shows between the two. That leaves an error of about 2 meV per atom in an insulator, and up to 20 in a metal. Where both functionals give a crystal no moments and a gap of over 0.15 eV, and r²SCAN shows that the coarser mesh displaces its structure, that is corrected in the same way."}, "values": {"volume_Å3_per_atom": 24.82, "density_g_per_cm3": 4.36, "formation_energy_eV_per_atom": -1.032, "band_gap_eV": 1.14, "least_direct_gap_eV": 1.23, "magnetic_order": "none"}, "structure": {"cell": {"a": 12.227, "b": 6.449, "c": 8.302, "beta": 130.7}, "sites": [["W", "4g", 0, 0.2027, 0], ["Cl", "4i", 0.2106, 0, 0.1818], ["Cl", "4i", 0.3249, 0, 0.8486], ["Cl", "8j", 0.0214, 0.2382, 0.2935]], "relaxed_in": "r²SCANh", "starting_structure": "a calculated one from the Materials Project", "before_relaxation": {"space_group": "C2/m", "cell": {"a": 12.186, "b": 6.467, "c": 8.289, "beta": 130.82}, "sites": [["W", "4g", 0, 0.2036, 0], ["Cl", "4i", 0.212, 0, 0.1833], ["Cl", "4i", 0.3233, 0, 0.8472], ["Cl", "8j", 0.0216, 0.2383, 0.295]]}}, "notes_on_the_results": {"notes": ["Relaxed WCl₄: space group C2/m, 10 atoms in the primitive cell, 24.82 Å³ per atom, 4.36 g/cm³", "Neighbours: W has 6 Cl (2 at 2.29, 2 at 2.36 and 2 at 2.52 Å) and 1 W at 2.61 Å [WCl₆ octahedron, uneven bonds, angles 81 to 113°]. Cl1 has 2 W at 2.36 Å (67° apart). Cl2 has 2 W at 2.52 Å (99° apart). Cl3 has 1 W at 2.29 Å.", "The strongest bonds, judged by their lengths, form chains, and the shortest contact between those is Cl–Cl at 3.68 Å.", "Formation energy: −1.032 eV per atom, from bcc W (space group Im-3m) and Cl₂ molecules.", "Magnetism: no moments. No lower state with moments came from a search in r²SCAN, or from a start with high spins in r²SCANh.", "r²SCAN had relaxed the crystal to 24.79 Å³ per atom.", "Band gap (r²SCANh): 1.14 eV, indirect, from a point near k = (0, 0.68, 0) to the zone-boundary point k = (1, 0, −0.5). The least direct gap is 1.23 eV, at a point near k = (0, 0.68, 0). On this structure r²SCAN's gap is 0.50 eV, and its least direct gap is 0.57 eV. Here k is in the reciprocal axes of the conventional cell."]}, "run_times": {"this_calculation": ["r²SCAN single point, 6 runs (10 atoms): from 7 s (45 k-points, light settings) to 23 s (45 k-points, spin-polarised) on 4 vCPUs (AMD EPYC), summing to 85 s.", "r²SCAN relaxation, 2 runs (10 atoms): 12 s (144 k-points, 2 steps) and 35 s (100 k-points, 11 steps) on 16 vCPUs (AMD EPYC).", "r²SCANh single point, 3 runs (10 atoms): from 18 s (45 k-points) to 73 s (45 k-points, spin-polarised) on 16 vCPUs, summing to 2.2 min.", "r²SCANh single point, 2 runs (10 atoms, 45 k-points): 94 s and 3.5 min (spin-polarised) on 16 vCPUs (Intel Xeon).", "PBEsol+U single point (10 atoms, 16 k-points, spin-polarised): 5 s on 4 vCPUs (AMD EPYC).", "PBEsol+U search for the lowest filling of the orbitals (10 atoms, 16 k-points, spin-polarised, light settings): 63 s on 4 vCPUs (AMD EPYC).", "PBEsol+U single point, 3 runs (10 atoms, 16 k-points, spin-polarised): 8 to 48 s each on 4 vCPUs (AMD EPYC), summing to 65 s.", "r²SCANh relaxation (10 atoms, 45 k-points, 7 steps): 89 s on 16 vCPUs (AMD EPYC).", "r²SCAN single point with band energies, 2 runs (10 atoms, 100 k-points): 8 s (bands at 62 k-points) and 17 s (bands at 172 k-points) on 16 vCPUs (AMD EPYC).", "r²SCAN single point with band energies (10 atoms, 100 k-points, bands at 29 k-points): 10 s on 4 vCPUs (AMD EPYC).", "r²SCANh single point with band energies (10 atoms, 75 k-points, bands at 4 k-points): 43 s on 16 vCPUs (Intel Xeon).", "Together these used 3.1 vCPU-hours."]}}